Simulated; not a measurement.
{"formula": "KTlHfCl6", "space_group": "P-31c", "property": "Bader charges", "method": {"name": "r²SCAN+rVV10, with Bader's analysis of the density", "program": "our DFT code", "known_error": "In our tests on over 100 crystals, our DFT code's and VASP's mean charges of an element differed by 0.01 e in the median, and by about 0.3 e at most, in perchlorates, where our DFT code's match a calculation with all the electrons."}, "notes": ["A Bader charge is not an oxidation state: in a salt it's usually smaller, and in an alloy it also counts how the atoms share the space.", "Our own script averages the atoms' charges, and gives any maximum of the density on a bond between two like atoms of a non-metal or metalloid to those atoms.", "The values leave out spin–orbit coupling.", "The remaining notes are on the crystal's structure and ground state.", "The gap of a halide in r²SCAN+rVV10 is typically 25 to 35% too narrow, by our tests.", "With spin–orbit coupling a gap in r²SCAN+rVV10 is usually too narrow, so it needn't be nearer the real one than the gap without."], "structure": {"cell": {"a": 7.504, "c": 11.573}, "sites": [["K", "2c", "1/3", "2/3", 0.25], ["Tl", "2b", 0, 0, 0], ["Hf", "2d", "2/3", "1/3", 0.25], ["Cl", "12i", 0.064, 0.4008, 0.6279]], "relaxed_in": "r²SCAN+rVV10", "starting_structure": "a calculated one from the Alexandria database"}, "values": {"mean_charges_e": {"K": 0.87, "Tl": 0.8, "Hf": 2.51, "Cl": -0.7}, "mean_basin_volumes_Å3": {"K": 21.8, "Tl": 33.2, "Hf": 11.4, "Cl": 34.1}}, "ground_state": {"method": "r²SCAN+rVV10", "program": "our DFT code", "energy_above_hull_meV_per_atom": 62, "magnetic_order": "none"}, "notes_on_the_results": {"notes": ["The basins leave out 4% of the cell, where the density is under 0.001 electrons per bohr³."]}, "run_times": {"this_property": ["Our DFT code, r²SCAN+rVV10 single point with Bader charges (18 atoms, 81 k-points): 7 s on 16 vCPUs (AMD EPYC)."]}}